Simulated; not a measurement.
{"formula": "PdGe13Si17P", "space_group": "P1", "property": "relaxed structure and formation energy", "method": {"name": "r²SCAN", "program": "dft", "known_error": "On alloys and other crystals with few anions or none in our tests, it missed measured formation enthalpies by 0.05 eV per atom and volumes by 1.5% on average. Its competing phases and elements may have used any of our builds. Put on one zero, their energies agreed within 0.13 meV per atom in nine of ten, but about one magnetic run in fifty ended in another state."}, "notes": ["A learned potential took the relaxation's first steps, and DFT finished it. No distortion of lower symmetry was looked for, except any that an order of spins or orbitals brings, so the crystal may be unstable against one.", "The hull is built from a list of measured and predicted phases of these elements, in the same method. Most of those were relaxed by a learned potential and then loosely by DFT, which in a few left the potential's cell as it was.", "In our tests the cohesive energies of 22 transition metals missed by 0.4 eV per atom on average, and a compound carries its elements' errors in proportion.", "The states at the Fermi level are averaged over about 0.1 eV.", "A label such as Ge1 counts that element's sites, in the structure's order.", "Our list of phases has no other structure of this formula, so none was compared."], "structure": {"cell": {"a": 6.817, "b": 10.234, "c": 10.297, "alpha": 81.12, "beta": 83.95, "gamma": 71.57}, "sites": [["Pd", "1a", 0.0019, 0.0049, -0.001], ["Ge", "1a", 0.3464, 0.8023, 0.3464], ["Ge", "1a", 0.3509, 0.6697, 0.7211], ["Ge", "1a", 0.3491, 0.2903, 0.8569], ["Ge", "1a", 0.4728, 0.1839, 0.4279], ["Ge", "1a", 0.4871, 0.0513, 0.8056], ["Ge", "1a", 0.4837, 0.6831, 0.9309], ["Ge", "1a", 0.4787, 0.5602, 0.3043], ["Ge", "1a", 0.8445, 0.3555, 0.6645], ["Ge", "1a", 0.8627, 0.9705, 0.8026], ["Ge", "1a", 0.8614, 0.6023, 0.9147], ["Ge", "1a", 0.97, 0.3572, 0.8772], ["Ge", "1a", 0.9782, 0.1159, 0.6178], ["Ge", "1a", 0.9762, 0.5023, 0.4891], ["Si", "1a", 0.3389, 0.5499, 0.1041], ["Si", "1a", 0.3359, 0.172, 0.2224], ["Si", "1a", 0.3504, 0.0399, 0.6025], ["Si", "1a", 0.3492, 0.4194, 0.478], ["Si", "1a", 0.4636, 0.3175, 0.0607], ["Si", "1a", 0.4724, 0.4314, 0.6792], ["Si", "1a", 0.4816, 0.8127, 0.5497], ["Si", "1a", 0.4804, 0.9404, 0.1707], ["Si", "1a", 0.8247, 0.2241, 0.0551], ["Si", "1a", 0.8452, 0.8759, 0.1557], ["Si", "1a", 0.8488, 0.7392, 0.5332], ["Si", "1a", 0.8472, 0.1098, 0.412], ["Si", "1a", 0.8519, 0.4883, 0.284], ["Si", "1a", 0.9708, 0.881, 0.3607], ["Si", "1a", 0.9683, 0.2527, 0.2426], ["Si", "1a", 0.9789, 0.7444, 0.7358], ["Si", "1a", 0.9734, 0.6369, 0.1166], ["P", "1a", 0.3636, 0.9138, 0.9788]], "relaxed_in": "r²SCAN", "before_relaxation": {"source": "a calculated one from the Open Quantum Materials Database", "space_group": "P1", "cell": {"a": 6.873, "b": 10.33, "c": 10.372, "alpha": 81.24, "beta": 83.75, "gamma": 71.42}, "sites": [["Pd", "1a", 0, 0, 0], ["Ge", "1a", 0.3459, 0.8009, 0.347], ["Ge", "1a", 0.3471, 0.6721, 0.7218], ["Ge", "1a", 0.349, 0.2931, 0.8571], ["Ge", "1a", 0.4741, 0.1836, 0.4276], ["Ge", "1a", 0.4791, 0.053, 0.8059], ["Ge", "1a", 0.4787, 0.6854, 0.9334], ["Ge", "1a", 0.4815, 0.558, 0.3045], ["Ge", "1a", 0.8447, 0.3572, 0.6634], ["Ge", "1a", 0.856, 0.9735, 0.8033], ["Ge", "1a", 0.8579, 0.6058, 0.9153], ["Ge", "1a", 0.9688, 0.3606, 0.8768], ["Ge", "1a", 0.9749, 0.1168, 0.6158], ["Ge", "1a", 0.9772, 0.5031, 0.4871], ["Si", "1a", 0.3395, 0.5477, 0.1054], ["Si", "1a", 0.3411, 0.1709, 0.2212], ["Si", "1a", 0.3477, 0.0401, 0.6015], ["Si", "1a", 0.3506, 0.4191, 0.4787], ["Si", "1a", 0.4691, 0.3164, 0.0604], ["Si", "1a", 0.4721, 0.4336, 0.6789], ["Si", "1a", 0.4801, 0.8133, 0.5497], ["Si", "1a", 0.483, 0.9389, 0.1727], ["Si", "1a", 0.83, 0.2226, 0.0521], ["Si", "1a", 0.8464, 0.8696, 0.1582], ["Si", "1a", 0.8467, 0.7398, 0.5333], ["Si", "1a", 0.8491, 0.1087, 0.409], ["Si", "1a", 0.8552, 0.4832, 0.283], ["Si", "1a", 0.9698, 0.8795, 0.3608], ["Si", "1a", 0.9738, 0.2489, 0.2396], ["Si", "1a", 0.974, 0.7473, 0.7355], ["Si", "1a", 0.9746, 0.6326, 0.1183], ["P", "1a", 0.3603, 0.916, 0.983]]}}, "values": {"formation_energy_eV_per_atom": 0.019, "energy_above_hull_meV_per_atom": 62, "cohesive_energy_eV_per_atom": 4.27, "band_gap_eV": 0.0, "states_at_fermi_level_per_eV_per_atom": 0.14, "unenhanced_sommerfeld_coefficient_mJ_per_K2_per_mol_of_atoms": 0.34, "density_g_per_cm3": 3.85, "volume_Å3_per_atom": 21.0, "magnetic_order": "none", "dimensions_of_bonding": 3, "is_polar": true, "nearest_neighbours_Å": {"Si–P": 2.29, "Pd–Si": 2.32, "Si–Si": 2.34, "Ge–P": 2.35, "Ge–Si": 2.38}, "neighbours": {"Pd": "2 Si at 2.32 Å, 1 P at 2.34 Å and 1 Ge at 2.44 Å [PdSi₂PGe tetrahedron, angles 99 to 124°]", "Ge1, Ge2, Ge7 and Ge13": "3 Si at 2.39 to 2.42 Å and 1 Ge at 2.44 to 2.47 Å", "Ge3, Ge10 and Ge12": "2 Si at 2.40 Å and 2 Ge at 2.44 to 2.46 Å", "Ge4": "4 Si at 2.40 to 2.43 Å [tetrahedron]", "Ge5 and Ge6": "1 P at 2.35 Å, 1 Si at 2.40 to 2.41 Å and 2 Ge at 2.43 to 2.47 Å", "Ge8 and Ge11": "1 Si at 2.40 to 2.43 Å and 3 Ge at 2.44 to 2.46 Å", "Ge9": "1 Si at 2.38 Å, 2 Ge at 2.43 and 2.45 Å and 1 Pd at 2.44 Å", "Si1, Si7, Si12 and Si13": "2 Si at 2.34 to 2.38 Å and 2 Ge at 2.39 to 2.42 Å", "Si2, Si5, Si11 and Si14": "3 Si at 2.34 to 2.38 Å and 1 Ge at 2.40 to 2.43 Å", "Si3, Si4, Si6 and Si16": "1 Si at 2.34 to 2.37 Å and 3 Ge at 2.38 to 2.41 Å", "Si8": "1 P at 2.29 Å, 2 Si at 2.36 and 2.38 Å and 1 Ge at 2.41 Å", "Si9": "1 Pd at 2.32 Å, 2 Si at 2.34 and 2.35 Å and 1 Ge at 2.43 Å", "Si10": "1 Pd at 2.32 Å and 3 Si (1 at 2.36, 1 at 2.37 and 1 at 2.41 Å)", "Si15": "4 Si (2 at 2.35, 1 at 2.37 and 1 at 2.38 Å) [tetrahedron, angles 103 to 111°]", "Si17": "3 Si (1 at 2.36, 1 at 2.38 and 1 at 2.41 Å) and 1 Ge at 2.40 Å", "P": "1 Si at 2.29 Å, 1 Pd at 2.34 Å and 2 Ge at 2.35 Å [PSiPdGe₂ tetrahedron, angles 106 to 114°]"}, "lowest_mixture_of_other_formulas": [{"formula": "Si", "share_of_atoms": 0.484}, {"formula": "Ge", "share_of_atoms": 0.406}, {"formula": "SiP", "space_group": "Cmc2_1", "share_of_atoms": 0.062, "formation_energy_eV_per_atom": -0.182, "structure_is_from": "the Materials Project"}, {"formula": "Pd2Si", "space_group": "P-62m", "share_of_atoms": 0.047, "formation_energy_eV_per_atom": -0.683, "structure_is_from": "the Materials Project"}], "energy_above_that_mixture_meV_per_atom": 62}, "notes_on_the_results": {"notes": ["The formation energy is relative to fcc Pd (ferromagnetic in r²SCAN, unlike the real metal; the moments lower that metal by about 10 meV per Pd atom), diamond Ge, diamond Si and black P (measured enthalpies usually start from red P or else from white P, which lies higher).", "No moments survive from a start with parallel spins."]}, "run_times": {"relaxation_and_ground_state": ["The learned potential PET-MAD, first guess at the structure, which DFT may not use (32 atoms): 14 s on 4 vCPUs (Intel Xeon).", "r²SCAN single point, 4 runs (32 atoms): from 21 s (60 k-points, light settings) to 2.5 min (144 k-points) on 16 vCPUs, summing to 3.9 min.", "r²SCAN relaxation (32 atoms, 72 k-points, 7 steps): 1.7 min on 16 vCPUs (AMD EPYC).", "r²SCAN single point with band energies (32 atoms, 72 k-points, bands at 214 k-points): 2.4 min on 16 vCPUs (AMD EPYC).", "Together these used 2.2 vCPU-hours."]}}